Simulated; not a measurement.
{"reaction": "ClF3 → ClF2 + F", "what": "Loss of F from chlorine trifluoride as a radical, in the gas", "about": "Each species is calculated as one uncharged molecule in vacuum, in its lowest form found, whatever its form in a real solid, liquid or vapour. Molecules are chosen to fill series, and some have never been made.", "series": ["Loss of F from MF3 as a radical, in the gas"], "method": {"program": "The DFT code, in Gaussian basis sets, with all electrons and scalar relativity (X2C).", "structures": "Shapes, conformers and spins were searched with the learned potential OrbMol-v2. The lowest few of each spin were then relaxed in PBE0-D3(BJ), which also gave the harmonic vibrations. That used x2c-TZVPPall on C and H, and the energies' basis on other atoms.", "energies": "Single points on those structures, each with a search for lower electronic states, in x2c-TZVPPall (quadruple zeta from K on) with added diffuse functions, and with no counterpoise correction. Open shells are unrestricted, and so is a singlet where that lowers it. Each species has the spin that is lowest in ωB97M-V, which is the main method. ωB97M(2) is a double hybrid.", "CCSD(T)": "On restricted Hartree–Fock orbitals, in x2c-TZVPPall, plus MP2's change on going to x2c-QZVPPall with added diffuse functions. Hf to Hg instead have cc-pwCVTZ-PP and cc-pwCVQZ-PP, with core potentials. The valence is correlated, with any shells just under it, and the rest is frozen. It isn't extrapolated to a complete basis.", "thermal_terms": "An ideal gas at 1 bar, of rigid rotors with PBE0-D3(BJ)'s unscaled harmonic vibrations. The entropy of modes under about 100 cm⁻¹ is damped by Grimme's formula. Only one conformer counts, so entropies and free energies of floppy molecules are rough. All the methods share these terms, and the spin–orbit shift.", "charges_and_bond_orders": "Intrinsic charges and spin populations come from the DFT code's own form of intrinsic atomic orbitals, and bond orders are Wiberg–Mayer indices in similar orbitals.", "spin_orbit_coupling": "Only degenerate radicals' first-order lowering is counted, from their PBE0 orbitals, or for a free atom from the DFT code's built-in PBE atom."}, "check_against_measurements": "This reaction counts as unchecked, as the check had too few cases like it. On 36 measured main-group bond enthalpies (nearly all to H, halogens or alkyls, and none of them to Ga or In), ωB97M-V is off by a mean of 10 kJ/mol (3.1%), and passes the marks that were set beforehand.", "check_of_the_search": "Of 139 random reactions that were searched again, with 2.5 times the effort and other random starts, 0 of 263 species and 2 of 32 saddles came out over 4 kJ/mol lower. The largest fall in a barrier was 41 kJ/mol (13%). The reaction enthalpies moved by a mean of 0.1 kJ/mol (0.04%). That leaves out 1 whose repeat hadn't ended.", "products_less_reactants": {"enthalpy_at_298_K_kJ_per_mol": {"ωB97M-V": 198.0, "PBE0-D3(BJ)": 185.9, "r²SCAN-D4": 192.3, "ωB97M(2)": 190.1, "CCSD(T)": 190.1}, "agreement": "The 5 values agree on its sign. They span 12 kJ/mol, or 6% of ωB97M-V's.", "its_parts_kJ_per_mol": {"ωB97M-V electronic energy": 205.1, "spin–orbit shift": -1.7, "PBE0-D3(BJ) zero-point energy": -10.4, "heating to 298 K": 5.0}, "PBE0-D3(BJ)_entropy_at_298_K_J_per_mol_K": 142, "ωB97M-V_Gibbs_energy_at_1_bar_kJ_per_mol": {"298 K": 156, "500 K": 127, "700 K": 98}, "D3(BJ)_dispersion's_part_of_PBE0's_value_kJ_per_mol": 1.5}, "the_broken_bond_in_PBE0-D3(BJ)": {"ligand": "F", "distances_Å": {"Cl–F": 1.694}, "bond_order": 0.58, "relaxed_force_constant_N_per_m": 309, "ligand's_intrinsic_charge_e": -0.49, "ligand's_Bader_charge_e": -0.49, "electronic_energy_to_part_the_unrelaxed_fragments_kJ_per_mol": 290, "their_relaxation_afterwards_kJ_per_mol": {"the rest": -97, "the ligand": 0}}, "ceilings_on_the_rate": {"method": "A rough ceiling, as no path was searched: the equilibrium constant, times the rate at which the two products would rejoin if every collision of hard spheres 5 Å across did so, and at most kT/h. A barrier to rejoining, a change of spin or the need to line up makes the real rate lower, perhaps by powers of ten. It's the forward rate alone, in the high-pressure limit, so a small molecule at a reactor's pressure can be far slower, and a surface far faster. The rates aren't checked against measurements, and an error of 10 kJ/mol changes one 8-fold at 300 °C. The methods share their entropies, whose error can be tenfold too, and isn't in the spread.", "200 °C": {"log10_of_the_rate_per_s": {"ωB97M-V": -4.4, "PBE0-D3(BJ)": -3.1, "r²SCAN-D4": -3.8, "ωB97M(2)": -3.5, "CCSD(T)": -3.6}, "spread_across_methods_in_powers_of_ten": 1.3, "in_ωB97M-V": {"set_by": "the products' parting", "ΔH_kJ_per_mol": 199, "log10_of_the_prefactor_of_exp(−ΔH/RT)_per_s": 17.5}}, "300 °C": {"log10_of_the_rate_per_s": {"ωB97M-V": -0.6, "PBE0-D3(BJ)": 0.5, "r²SCAN-D4": -0.1, "ωB97M(2)": 0.1, "CCSD(T)": 0.1}, "spread_across_methods_in_powers_of_ten": 1.1, "in_ωB97M-V": {"set_by": "the products' parting", "ΔH_kJ_per_mol": 199, "log10_of_the_prefactor_of_exp(−ΔH/RT)_per_s": 17.5}}, "400 °C": {"log10_of_the_rate_per_s": {"ωB97M-V": 2.0, "PBE0-D3(BJ)": 3.0, "r²SCAN-D4": 2.5, "ωB97M(2)": 2.6, "CCSD(T)": 2.6}, "spread_across_methods_in_powers_of_ten": 0.9, "in_ωB97M-V": {"set_by": "the products' parting", "ΔH_kJ_per_mol": 199, "log10_of_the_prefactor_of_exp(−ΔH/RT)_per_s": 17.5}}}, "species": [{"species": "ClF3", "name": "chlorine trifluoride", "formula": "ClF3", "spin": "singlet", "starts_relaxed": {"by the learned potential": 16, "by DFT, until clearly higher": 3}, "in_PBE0-D3(BJ)": {"bonds_to_the_centre": [{"ligand": "F", "count": 2, "distances_Å": {"Cl–F": 1.694}, "bond_order": 0.58, "relaxed_force_constant_N_per_m": 309, "ligand's_intrinsic_charge_e": -0.49}, {"ligand": "F", "count": 1, "distances_Å": {"Cl–F": 1.595}, "bond_order": 0.79, "relaxed_force_constant_N_per_m": 437, "ligand's_intrinsic_charge_e": -0.32}], "angles_degrees": {"F–Cl–F": [88, 175]}, "centre's_charge_e": {"intrinsic": 1.31, "Bader": 1.36}, "dipole_moment_D": 0.56, "highest_filled_level_eV": -9.82, "orbital_gap_eV": 6.1, "zero_point_energy_kJ_per_mol": 19.0, "entropy_at_298_K_J_per_mol_K": 281, "strongest_harmonic_infrared_bands_[cm⁻¹,km/mol]": [[334, 27], [553, 4], [719, 525], [795, 53]], "atoms_Å": "Cl 0.000 0.000 0.000; F 0.372 1.073 1.258; F -1.524 0.441 0.163; F -0.505 -1.034 -1.243"}}, {"species": "ClF2", "name": "chlorine difluoride", "formula": "ClF2", "spin": "doublet", "⟨S²⟩_in_ωB97M-V": 0.757, "starts_relaxed": {"by the learned potential": 8, "by DFT, until clearly higher": 3}, "in_PBE0-D3(BJ)": {"bonds_to_the_centre": [{"ligand": "F", "count": 2, "distances_Å": {"Cl–F": 1.701}, "bond_order": 0.72, "relaxed_force_constant_N_per_m": 259, "ligand's_intrinsic_charge_e": -0.4}], "angles_degrees": {"F–Cl–F": [155]}, "centre's_charge_e": {"intrinsic": 0.8, "Bader": 0.84}, "centre's_intrinsic_spin_population": 0.55, "dipole_moment_D": 0.57, "highest_filled_level_eV": -9.61, "orbital_gap_eV": 3.53, "zero_point_energy_kJ_per_mol": 8.6, "entropy_at_298_K_J_per_mol_K": 265, "strongest_harmonic_infrared_bands_[cm⁻¹,km/mol]": [[247, 6], [585, 3], [602, 252]], "atoms_Å": "Cl 0.000 0.000 0.000; F -1.161 0.586 1.097; F 0.645 -0.314 -1.543"}}, {"species": "F", "name": "fluorine atom", "formula": "F", "smiles": "[F]", "spin": "doublet", "⟨S²⟩_in_ωB97M-V": 0.752}], "run_times": ["search over shapes, conformers and spins, with the learned potential OrbMol-v2, 2 runs (3 to 4 atoms): 8 to 16 s each on 4 vCPUs (AMD EPYC).", "PBE0-D3(BJ) relaxations and vibrations, in the DFT code, 3 runs (1 to 4 atoms): 4 to 33 s each on 4 vCPUs (AMD EPYC).", "single points in four functionals, with PBE0's charges and bond orders, in the DFT code, 3 runs (1 to 4 atoms): 3 to 13 s each on 4 vCPUs (AMD EPYC).", "CCSD(T) in a triple-zeta basis, and MP2 in a quadruple-zeta one, in the DFT code, 3 runs (1 to 4 atoms): 4 to 10 s each on 4 vCPUs (AMD EPYC).", "PBE0-D3(BJ) single points of the two unrelaxed fragments, in the DFT code (3 atoms): 3 s on 4 vCPUs (AMD EPYC)."]}